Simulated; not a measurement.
{"series": "The hops that limit the travel of guests between the sites in zinc-blende InP, at the charge 0", "what_changes": "the guest", "about": "These values are gathered from the members' own records, and the series may have further members that aren't given here. A pair of members is compared in the methods that have both. The methods disagree on it if two put it in opposite orders, each by more than any stated margin, and it's otherwise too close to tell if one is within that margin. Signs are counted likewise. A percentage is null where the mean size is within the margin. Agreement between methods doesn't show that they're right.", "quantities": [{"quantity": "the migration volume, in Å³", "methods_and_checks": ["Plane-wave PAW DFT, from supercells' stresses, with each method on its own lattice. This kind missed its check against measurements. The main methods missed five measured migration volumes, all small, by 93% of their mean size on average. Only one was in a host with a gap, germanium, where r²SCAN has the right sign but over twice the size. No saddle's anisotropy was checked. A migration volume can depend on the supercell's size, mostly in oxides and Ge. In r²SCAN a larger supercell changed 13 of 77 migration volumes by over 10% and 0.5 Å³, with a median of 19% among those. Ten of them were among the 32 in oxides, and two among the five in Ge."], "members": [{"member": "an interstitial Ar", "note": "The atom that moves most is P.", "r²SCAN": 5.3, "HSE06": 5.5, "PBEsol": 5.3}, {"member": "an interstitial C", "note": "By the search, a change of spin on the way could lower the barrier.", "r²SCAN": -1.5, "HSE06": -1.5, "PBEsol": -0.7}, {"member": "an interstitial He", "r²SCAN": 2.5, "HSE06": 2.4, "PBEsol": 2.4}, {"member": "an interstitial Ni", "r²SCAN": -0.8, "HSE06": -1.1, "PBEsol": -1.4}, {"member": "an interstitial O", "r²SCAN": -3.4, "HSE06": -3.8, "PBEsol": -3.2}, {"member": "an interstitial Pd", "r²SCAN": 0.5, "HSE06": 1.0, "PBEsol": 1.8}, {"member": "an interstitial Pt", "r²SCAN": -3.1, "HSE06": -2.5, "PBEsol": -2.3}, {"member": "an interstitial Ru", "r²SCAN": 2.0, "HSE06": 2.0, "DD-r²SCAN": 1.9}, {"member": "an interstitial S", "r²SCAN": 2.6, "HSE06": 2.7, "PBEsol": 2.9}, {"member": "an interstitial Sn", "note": "The atom that moves most is P. In its lowest form the added Sn has taken a site of P, and the lattice nearby has made room for the P that it ousted.", "r²SCAN": 0.1, "HSE06": -0.1, "PBEsol": 0.4}], "agreement": {"margin": 0.7, "all methods": {"on_each_member's_sign": {"agree": 7, "disagree": 0, "too_close_to_tell": 3}, "on_each_pair's_order": {"agree": 38, "disagree": 0, "too_close_to_tell": 7}}, "HSE06 against r²SCAN": {"on_each_member's_sign": {"agree": 8, "disagree": 0, "too_close_to_tell": 2}, "on_each_pair's_order": {"agree": 39, "disagree": 0, "too_close_to_tell": 6}, "mean_difference": 0.04, "mean_absolute_difference_as_percent_of_the_mean_size": 11.0, "mean_absolute_difference_in_changes_between_members_as_percent_of_their_mean_size": 11.7}, "PBEsol against r²SCAN": {"on_each_member's_sign": {"agree": 6, "disagree": 0, "too_close_to_tell": 3}, "on_each_pair's_order": {"agree": 31, "disagree": 0, "too_close_to_tell": 5}, "mean_difference": 0.333, "mean_absolute_difference_as_percent_of_the_mean_size": 22.2, "mean_absolute_difference_in_changes_between_members_as_percent_of_their_mean_size": 19.6}}}]}